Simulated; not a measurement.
{"formula": "Ba3WN4", "space_group": "Pnma", "property": "effective masses", "method": {"name": "r²SCAN without spin–orbit coupling or phonons, as the bare bands' conductivity masses, averaged over each edge's carriers at 300 K", "program": "The DFT code and BoltzTraP2 26.3.1", "known_error": "We have no test on bands as narrow as its holes', whose masses depend strongly on the functional, and whose real carriers often hop as small polarons, while in our tests the electrons' masses of 12 semiconductors were 8% off HSE06's."}, "notes": ["A carrier's mass is the harmonic mean over directions.", "The distance to the next band is the least at one k-point, among the states within 0.1 eV of the edge.", "Coordinates of k are in the reciprocal axes of the conventional cell.", "The remaining notes are on the crystal's structure and ground state.", "The gap in r²SCAN is typically 20 to 30% too narrow, by our tests."], "structure": {"cell": {"a": 8.135, "b": 9.12, "c": 8.574}, "sites": [["Ba", "4c", 0.1744, 0.25, 0.0331], ["Ba", "8d", 0.0403, 0.5296, 0.2748], ["W", "4c", 0.2218, 0.25, 0.5136], ["N", "4c", 0.0055, 0.25, 0.4382], ["N", "4c", 0.2147, 0.25, 0.7337], ["N", "8d", 0.1735, 0.5766, 0.9532]], "relaxed_in": "r²SCAN", "starting_structure": "a calculated one from the Alexandria database"}, "values": {"electron_mass_mₑ": 1.6, "electron_masses_by_direction_mₑ": {"along a": 1.0, "along c": 1.4, "along b": 4.1}, "electron_density_of_states_mass_mₑ": 1.9, "effective_density_of_conduction_states_at_300_K_per_cm3": 6.7e+19, "conduction_bottom_at": "Γ", "distance_to_the_next_conduction_band_eV": 0.0, "hole_mass_mₑ": 3.4, "hole_masses_by_direction_mₑ": {"along b": 2.1, "along c": 4.1, "along a": 6.1}, "hole_density_of_states_mass_mₑ": 4.7, "effective_density_of_valence_states_at_300_K_per_cm3": 2.6e+20, "valence_top_at": "near k = (0.25, 0, 0)", "distance_to_the_next_valence_band_eV": 0.0}, "ground_state": {"method": "r²SCAN", "program": "dft", "energy_above_hull_meV_per_atom": 28, "magnetic_order": "none"}, "notes_on_the_results": {"notes": ["The remaining notes are on the crystal's structure and ground state.", "The crystal lies 28 meV per atom above another structure of this formula, one from the Materials Project in space group Pbca."]}, "run_times": {"this_property": ["r²SCAN single point with band energies, 6 runs (32 atoms, 3×3×3 k-mesh): from 6 s (bands at 4 k-points) to 2.7 min (bands at 320 k-points) on 16 vCPUs, summing to 6.5 min.", "r²SCAN single point with band energies (32 atoms, 3×3×3 k-mesh, bands at 1 k-point): 41 s on 4 vCPUs (Intel Xeon).", "BoltzTraP2, band interpolation and Boltzmann transport (32 atoms, 13 bands, 400 irreducible k-points): 8 s on 4 vCPUs (AMD EPYC).", "Together these used 1.8 vCPU-hours."]}}